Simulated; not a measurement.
{"formula": "Cr3Ga", "space_group": "Pm-3n", "property": "magnetic ground state among collinear orders", "method": {"name": "r²SCAN", "program": "dft", "known_error": "On metals of V to Ni other than oxides and halides in our tests, it told rightly whether a magnet has a net moment or is an antiferromagnet in 82 of 96, made strong magnets' net moments 14% too large on average, and gave moments to 13 of 22 that have no magnetic order."}, "notes": ["The moments are spins alone, and a site's is that within a sphere whose radius is about 0.4 of its atom's shortest bond.", "r²SCAN puts the magnetic metals Cr, Fe and Co too low in energy beside many of their compounds, so one that has been made can seem unstable, most of all where that element is among its competing phases.", "r²SCAN can give a metal moments that are too large, or that the real one lacks, and can choose the wrong order.", "r²SCAN's large moments on Cr made several metals' volumes over 5% too large in our tests."], "caution": "Some of these results are doubtful; see the notes after them.", "values": {"magnetic_order": "antiferromagnetic", "kind_of_order_is_decided_in_this_method": true, "net_moment_μB_per_formula_unit": 0.0, "site_moments_μB": {"Cr": [2.96, -2.96]}, "list_of_orders": [{"order": "the ground state's order (spins opposed in all of the Cr–Cr pairs at 2.43 Å and half at 2.98 Å)", "energy_meV_per_magnetic_atom": -716}, {"order": "spins opposed in 2/3 of the Cr–Cr pairs at 2.43 Å and 2/3 at 2.98 Å", "energy_meV_per_magnetic_atom": -584}, {"order": "spins opposed in half of the Cr–Cr pairs at 2.43 Å and half at 2.98 Å", "energy_meV_per_magnetic_atom": -381}, {"order": "spins opposed in 1/3 of the Cr–Cr pairs at 2.43 Å and 1/3 at 2.98 Å", "energy_meV_per_magnetic_atom": -250}, {"order": "parallel spins (1.8 μB on Cr)", "energy_meV_per_magnetic_atom": 0}]}, "structure": {"cell": {"a": 4.859}, "sites": [["Cr", "6c", 0.25, 0, 0.5], ["Ga", "2a", 0, 0, 0]], "relaxed_in": "r²SCAN", "starting_structure": "a measured one from the Crystallography Open Database"}, "ground_state": {"method": "r²SCAN", "program": "dft", "energy_above_hull_meV_per_atom": 66}, "notes_on_the_results": {"notes": ["By their coarse meshes of k-points, the list's energies can be several meV off.", "Its volume ends 14% larger than in the measured structure from which it began, which is beyond the usual error.", "Spins are opposed in all of the Cr–Cr pairs at 2.43 Å and in half at 2.98 Å. The spins form alternating (111) layers, 1.4 Å apart.", "This is the lowest state found from 24 collinear starts. The list's distances and energies, per Cr, are from rougher runs with fewer k-points, on one structure close to the final one. With the two compared states relaxed and with the full k-points, this state lies 204 meV per Cr below the state without moments. The list leaves out further states, from −227 up.", "In its magnetic order, a distortion strains the crystal by up to 0.2% and shifts atoms by up to 0.09 Å, which is averaged out in the structure that is given."]}}